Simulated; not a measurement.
{"material": "amorphous SiO₂/largely crystalline HfO₂ with an oxide layer of 75% Nb and 25% Sn", "family": "dipole layers between amorphous silica and largely crystalline hafnia", "design": {"dopant": "Nb", "codopant": "Sn", "share": 25}, "added_cations_1e14_per_cm2": {"Nb": 5.44, "Sn": 1.81}, "method": "Learned potentials made this structure. NEP89 quenched the two films, and PET-MAD relaxed them, and then, with every mass set to 25 u, melted the middle of the stack at 5000 K, held it at 3200 K for 4.5 ps, cooled it to 1400 K in 9 ps and then to 100 K, and relaxed it. r²SCAN at 500 eV (PAW, Γ point, dipole correction) then relaxed it for up to 12 steps, towards 0.12 eV/Å. Atoms tagged 0 stayed where the potentials put them, and those tagged 2 moved as one body. The undoped stacks' and crystalline oxides' values were calculated beforehand in the DFT code, with the same PAW files. A threshold shift is the vacuum step of a blank, which is the same stack with a layer of HfO₂, less this stack's.", "check_against_measurements": "This method missed its check: for six elements, differences between mean shifts were 0.32 V off, where 0.25 was allowed and predicting no change gives 0.44. That supports a large change's direction, and not its size. The other quantities are unchecked. No measured shift was compared for Nb. No measured shift was compared for Sn.", "limits": "There is no silicon channel, gate metal or fixed charge, and the layer was put at the interface by hand. The potentials have no explicit long-range electrostatics. PET-MAD's energies favour large dipoles more than r²SCAN's do, so it probably exaggerates differences between layers. The slab's free faces can set its gap. The melt's height is fixed by an assumed volume for each oxide, which the added thickness mostly repeats.", "note": "This is one small glass. Its step scatters from glass to glass by 0.6 to 1.2 V, depending on the layer, so only the mean of many is a prediction. A state's shares are as the DFT code divides it among the atoms, and another division would give other shares.", "zero_of_the_shifts": "The blank only adds HfO₂ to HfO₂, which should shift nothing, yet its vacuum step lies 0.26 ± 0.05 V from that of the stack with no layer, for an unknown cause. So the zero of these shifts is unsure by about that much, and those from the blank were mostly more negative than the measured ones. This layer's mean shift is negative from the blank and positive from the stack with no layer, so the calculation doesn't show which way it moves a threshold.", "threshold_shift_of_all_cells_V": {"mean": -0.261, "standard_error": 0.077, "cells": 123, "mean_from_the_stack_with_no_layer": 0.012}, "r2SCAN": {"vacuum_step_hafnia_less_silica_eV": -1.125, "slab_gap_eV": 2.944, "highest_filled_state_shares": {"Si": 0.0, "O": 0.96, "Hf": 0.04, "Nb": 0.0, "Sn": 0.0}, "lowest_empty_state_shares": {"Si": 0.0, "O": 0.29, "Hf": 0.02, "Nb": 0.67, "Sn": 0.02}, "threshold_shift_V": -0.28, "largest_force_left_eV_per_angstrom": 0.09, "dopants": {"Nb": {"effective_coordination_number": 4.71, "oxygen_bond_angstrom": 1.925, "share_of_its_oxygens_on_Si": 0.04, "share_of_its_oxygens_on_Hf": 0.57}, "Sn": {"effective_coordination_number": 5.45, "oxygen_bond_angstrom": 2.057, "share_of_its_oxygens_on_Si": 0.08, "share_of_its_oxygens_on_Hf": 0.58}}, "Si_O_Si_bridges": 47, "oxygens_on_one_Si": 2, "O_O_bonds": 0}, "structure_from_the_learned_potentials": {"cell_angstrom": [10.5, 10.5, 29.0], "elements": "Si O Si O O Si Si O Si O O O O Si O Si O O O O Si O Si O O Si Si Si O O O O Si O O Si O O O Si O O O Si O Si O O O O O O O Si Si O O O O O O O Si Si Si O Si O O Si O O O Hf O O O Hf Hf O Hf O O O O O O O O O O Hf O O O Hf O O O Hf O O O O O Hf O O O Hf O Hf O Hf Hf O Hf O O O O O Hf Hf O Hf Hf O O O Hf O Hf Hf O O Hf O O O Hf O Hf Hf O O O O Nb O Nb Nb O O O Nb O O O O Nb O O O O Nb Sn O Sn O O", "tags": "000011000110111111111010000111101010110101001101010011001110000000001100122111212212122122211111112122112221221221221211122211112212211221222111111111111111111111111111111", "positions_angstrom": [[4.75, 7.036, 8.358], [2.42, 5.132, 5.612], [0.911, 1.338, 5.877], [9.968, 1.146, 5.108], [8.137, 0.721, 12.225], [7.373, 5.668, 9.021], [4.015, 5.354, 5.99], [6.361, 6.863, 8.568], [9.177, 10.267, 5.541], [10.308, 8.161, 9.63], [5.562, 0.773, 12.232], [8.077, 5.046, 7.711], [2.05, 3.93, 12.181], [3.379, 0.861, 10.163], [6.424, 4.655, 9.869], [0.22, 8.308, 11.211], [3.147, 4.53, 9.914], [7.923, 7.665, 16.624], [4.321, 0.898, 8.852], [2.201, 8.781, 8.958], [1.762, 4.704, 9.092], [4.184, 5.686, 7.599], [3.004, 8.472, 10.333], [8.884, 2.545, 7.823], [4.571, 6.675, 5.202], [6.017, 2.934, 5.965], [1.333, 4.062, 6.206], [6.876, 1.362, 11.426], [3.625, 9.882, 10.884], [7.398, 5.517, 12.187], [1.767, 0.922, 10.01], [9.097, 10.41, 7.181], [0.54, 3.685, 11.567], [2.568, 8.235, 5.221], [3.713, 2.176, 11.083], [8.727, 3.839, 6.85], [0.179, 9.891, 11.597], [6.737, 1.127, 9.767], [7.56, 3.459, 5.76], [8.903, 5.909, 11.606], [10.188, 4.301, 6.212], [6.956, 2.948, 11.733], [1.618, 2.688, 5.371], [0.97, 7.788, 8.574], [1.395, 6.242, 8.762], [0.337, 0.796, 10.784], [4.386, 8.223, 7.298], [0.164, 2.106, 11.739], [6.209, 0.022, 7.217], [9.711, 0.802, 9.621], [0.701, 8.116, 7.039], [10.209, 9.089, 5.021], [0.593, 4.016, 9.974], [3.444, 3.775, 11.322], [6.171, 10.5, 5.587], [0.667, 1.459, 7.477], [8.611, 6.052, 10.007], [4.799, 4.437, 11.955], [4.14, 7.4, 9.845], [5.818, 1.536, 5.126], [7.659, 10.104, 5.011], [1.819, 3.884, 7.727], [4.148, 8.184, 5.675], [5.887, 1.155, 8.326], [1.2, 8.951, 5.735], [4.926, 4.071, 5.572], [9.696, 1.158, 8.067], [5.078, 9.391, 5.086], [9.894, 4.701, 12.106], [6.372, 4.425, 11.481], [1.77, 10.483, 5.747], [5.759, 2.565, 7.536], [6.671, 4.199, 20.258], [4.315, 2.461, 23.565], [0.315, 9.465, 21.976], [6.573, 5.879, 18.199], [5.219, 0.013, 15.447], [5.323, 9.514, 19.781], [6.981, 7.711, 22.462], [5.937, 6.632, 14.774], [4.318, 5.96, 23.564], [3.172, 0.712, 23.986], [8.489, 0.372, 16.48], [5.614, 7.71, 23.934], [1.401, 4.36, 20.266], [0.317, 5.963, 21.976], [5.566, 9.464, 21.978], [1.834, 7.89, 11.352], [0.362, 4.211, 23.931], [8.091, 2.461, 22.173], [8.094, 5.962, 22.171], [3.052, 7.93, 17.705], [6.674, 7.609, 20.317], [0.296, 8.382, 16.097], [10.031, 1.798, 18.052], [5.346, 5.923, 19.938], [9.49, 0.612, 20.12], [1.432, 7.741, 20.433], [8.422, 4.212, 23.984], [0.265, 6.138, 19.887], [5.563, 2.463, 21.978], [3.174, 7.712, 23.986], [5.8, 4.058, 16.179], [4.112, 9.665, 18.178], [0.312, 2.46, 21.974], [9.567, 2.46, 23.561], [3.171, 4.212, 23.989], [4.245, 7.507, 19.473], [5.613, 4.21, 23.934], [9.57, 9.461, 23.565], [6.725, 0.78, 20.269], [9.566, 5.96, 23.561], [0.365, 0.713, 23.933], [8.109, 4.254, 18.509], [1.73, 4.212, 22.46], [2.844, 9.462, 22.174], [2.753, 0.65, 18.42], [5.566, 5.961, 21.977], [9.368, 9.267, 18.184], [9.441, 7.814, 20.214], [4.25, 4.274, 19.343], [8.424, 0.714, 23.989], [4.317, 9.462, 23.563], [6.98, 0.712, 22.463], [1.672, 0.902, 16.514], [0.249, 9.4, 19.859], [8.035, 7.701, 18.752], [9.091, 3.851, 16.791], [2.841, 2.462, 22.176], [2.844, 5.961, 22.174], [5.478, 2.387, 19.664], [5.614, 0.713, 23.936], [1.73, 0.711, 22.459], [1.502, 9.895, 15.274], [1.675, 6.282, 18.365], [8.092, 9.462, 22.18], [1.732, 7.712, 22.46], [1.54, 0.614, 20.255], [8.423, 7.709, 23.988], [0.364, 7.713, 23.932], [6.979, 4.212, 22.46], [9.397, 3.795, 19.869], [8.198, 0.628, 18.591], [0.336, 2.381, 19.889], [1.448, 3.936, 16.563], [5.217, 7.88, 16.813], [9.183, 6.004, 18.556], [2.043, 2.554, 18.703], [0.044, 2.728, 16.425], [10.053, 2.231, 14.705], [5.895, 8.594, 15.111], [5.504, 2.164, 15.928], [1.656, 9.346, 18.356], [4.213, 0.834, 19.993], [4.297, 2.143, 14.542], [5.544, 5.933, 16.462], [3.764, 5.784, 17.0], [7.56, 9.286, 14.622], [10.015, 10.015, 14.495], [2.591, 0.072, 13.64], [4.402, 0.314, 13.657], [7.053, 1.936, 14.917], [6.88, 9.499, 18.529], [7.086, 2.396, 18.274], [9.69, 7.312, 12.019], [9.097, 9.053, 16.123], [2.525, 4.459, 18.247], [4.575, 1.911, 17.637], [8.594, 0.894, 14.186], [4.887, 8.911, 13.579], [2.875, 8.626, 15.854]]}, "structure_after_r2SCAN": {"cell_angstrom": [10.5, 10.5, 29.0], "elements": "Si O Si O O Si Si O Si O O O O Si O Si O O O O Si O Si O O Si Si Si O O O O Si O O Si O O O Si O O O Si O Si O O O O O O O Si Si O O O O O O O Si Si Si O Si O O Si O O O Hf O O O Hf Hf O Hf O O O O O O O O O O Hf O O O Hf O O O Hf O O O O O Hf O O O Hf O Hf O Hf Hf O Hf O O O O O Hf Hf O Hf Hf O O O Hf O Hf Hf O O Hf O O O Hf O Hf Hf O O O O Nb O Nb Nb O O O Nb O O O O Nb O O O O Nb Sn O Sn O O", "tags": "000011000110111111111010000111101010110101001101010011001110000000001100122111212212122122211111112122112221221221221211122211112212211221222111111111111111111111111111111", "positions_angstrom": [[4.75, 7.036, 8.358], [2.42, 5.132, 5.612], [0.911, 1.338, 5.877], [9.968, 1.146, 5.108], [8.223, 0.628, 12.032], [7.368, 5.657, 9.021], [4.015, 5.354, 5.99], [6.361, 6.863, 8.568], [9.177, 10.267, 5.541], [10.29, 8.12, 9.614], [5.643, 0.564, 12.014], [8.077, 5.046, 7.711], [2.071, 3.919, 12.178], [3.384, 0.853, 10.162], [6.428, 4.633, 9.864], [0.201, 8.275, 11.191], [3.173, 4.493, 9.91], [7.778, 7.237, 16.103], [4.342, 0.868, 8.873], [2.185, 8.798, 8.98], [1.793, 4.709, 9.09], [4.184, 5.686, 7.599], [2.986, 8.441, 10.342], [8.884, 2.545, 7.823], [4.571, 6.675, 5.202], [6.017, 2.934, 5.965], [1.333, 4.062, 6.206], [6.929, 1.285, 11.321], [3.614, 9.861, 10.915], [7.426, 5.431, 12.178], [1.783, 0.901, 9.985], [9.097, 10.41, 7.181], [0.568, 3.673, 11.556], [2.568, 8.235, 5.221], [3.725, 2.144, 11.098], [8.727, 3.839, 6.85], [0.2, 9.861, 11.538], [6.818, 1.128, 9.671], [7.56, 3.459, 5.76], [8.913, 5.861, 11.599], [10.188, 4.301, 6.212], [6.937, 2.862, 11.693], [1.618, 2.688, 5.371], [0.97, 7.788, 8.574], [1.449, 6.254, 8.758], [0.352, 0.781, 10.758], [4.386, 8.223, 7.298], [0.206, 2.096, 11.696], [6.209, 0.022, 7.217], [9.722, 0.793, 9.61], [0.701, 8.116, 7.039], [10.209, 9.089, 5.021], [0.616, 4.045, 9.975], [3.464, 3.746, 11.328], [6.171, 10.5, 5.587], [0.667, 1.459, 7.477], [8.61, 6.026, 10.008], [4.821, 4.395, 11.955], [4.13, 7.394, 9.839], [5.818, 1.536, 5.126], [7.659, 10.104, 5.011], [1.819, 3.884, 7.727], [4.148, 8.184, 5.675], [5.887, 1.155, 8.326], [1.2, 8.951, 5.735], [4.926, 4.071, 5.572], [9.696, 1.158, 8.067], [5.078, 9.391, 5.086], [9.916, 4.672, 12.108], [6.388, 4.356, 11.47], [1.77, 10.483, 5.747], [5.759, 2.565, 7.536], [6.658, 3.754, 19.812], [4.29, 2.011, 23.107], [0.29, 9.014, 21.519], [6.573, 5.443, 17.758], [5.208, -0.418, 15.055], [5.3, 9.075, 19.343], [6.956, 7.261, 22.004], [5.806, 6.251, 14.34], [4.293, 5.51, 23.106], [3.147, 0.262, 23.529], [8.452, -0.076, 16.035], [5.589, 7.259, 23.476], [1.426, 3.905, 19.818], [0.292, 5.513, 21.518], [5.541, 9.013, 21.52], [1.814, 7.838, 11.338], [0.337, 3.761, 23.473], [8.066, 2.011, 21.715], [8.069, 5.511, 21.713], [3.009, 7.472, 17.32], [6.651, 7.158, 19.862], [0.23, 7.831, 15.615], [9.954, 1.345, 17.656], [5.336, 5.47, 19.488], [9.441, 0.147, 19.695], [1.385, 7.288, 19.967], [8.397, 3.761, 23.526], [0.191, 5.659, 19.426], [5.538, 2.012, 21.52], [3.149, 7.262, 23.528], [5.715, 3.659, 15.814], [4.06, 9.225, 17.77], [0.287, 2.01, 21.516], [9.542, 2.01, 23.103], [3.146, 3.762, 23.531], [4.221, 7.058, 19.059], [5.588, 3.76, 23.476], [9.545, 9.01, 23.107], [6.703, 0.334, 19.809], [9.541, 5.51, 23.104], [0.34, 0.262, 23.476], [8.137, 3.828, 18.009], [1.705, 3.761, 22.003], [2.819, 9.012, 21.716], [2.727, 0.218, 18.045], [5.541, 5.51, 21.519], [9.327, 8.808, 17.703], [9.386, 7.361, 19.746], [4.221, 3.814, 18.918], [8.399, 0.263, 23.531], [4.292, 9.011, 23.105], [6.955, 0.261, 22.005], [1.614, 0.476, 16.123], [0.203, 8.935, 19.408], [7.976, 7.253, 18.287], [9.257, 3.412, 16.43], [2.816, 2.012, 21.718], [2.819, 5.51, 21.716], [5.473, 1.955, 19.233], [5.589, 0.263, 23.478], [1.705, 0.26, 22.001], [1.481, 9.42, 14.927], [1.608, 5.824, 17.928], [8.067, 9.012, 21.723], [1.707, 7.261, 22.002], [1.509, 0.186, 19.801], [8.398, 7.258, 23.53], [0.339, 7.262, 23.475], [6.954, 3.761, 22.002], [9.438, 3.492, 19.417], [8.168, 0.191, 18.144], [0.264, 1.942, 19.445], [1.591, 3.545, 16.054], [5.211, 7.468, 16.432], [9.156, 5.607, 18.033], [1.874, 2.13, 18.146], [0.237, 2.265, 16.079], [10.114, 1.837, 14.4], [5.908, 8.207, 14.742], [5.427, 1.776, 15.55], [1.598, 8.921, 17.889], [4.187, 0.405, 19.586], [4.219, 1.711, 14.19], [5.501, 5.545, 16.026], [3.744, 5.393, 16.648], [7.559, 8.895, 14.18], [10.02, 9.629, 14.16], [2.55, -0.334, 13.367], [4.374, -0.13, 13.258], [7.006, 1.584, 14.604], [6.842, 9.058, 18.076], [7.069, 1.969, 17.827], [9.687, 7.275, 12.006], [9.073, 8.565, 15.675], [2.51, 4.032, 17.828], [4.506, 1.486, 17.262], [8.596, 0.551, 13.99], [4.9, 8.519, 13.16], [2.849, 8.134, 15.466]]}, "run_times": ["melt and quench of 2 cells with the learned potential PET-MAD, 64 runs (171 atoms): 3,361 to 6,929 s each on 4 vCPUs (AMD EPYC, Intel Xeon).", "r²SCAN relaxation, 128 runs (171 atoms): 155 to 892 s each on 16 vCPUs (AMD EPYC, Intel Xeon).", "HSE06 single point, 4 runs (171 atoms): 633 to 824 s each on 16 vCPUs (AMD EPYC, Intel Xeon)."]}